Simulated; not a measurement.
{"property": "how strain changes a point defect's energies", "host": "C11b MoSi2", "formula": "MoSi2", "defect": "Zn on a site of Mo", "symbol": "Zn_Mo", "method": "Plane-wave PAW DFT, in a supercell of 108 sites with 6×6×4 k-points, Methfessel–Paxton smearing of 0.2 eV and the defect's own symmetry, at 0 K and without vibrations, dispersion or spin–orbit coupling. It started on that site and was rattled and relaxed, and no other site was searched. PBEsol relaxed the atoms to 0.005 eV/Å without strain, and to 0.01 at each strain of the series. r²SCAN and RPBE each moved the atoms again, without strain. Each method has its own lattice and elastic constants, and its cutoff's middle is 390 eV in PBEsol, 450 eV in r²SCAN and 390 eV in RPBE. Each relaxed cell was searched for lower electronic states of that symmetry. A strained one starts from the unstrained structure and magnetic order, so another form may come lower under strain. Dipoles come from the stress less the perfect supercell's, averaged over the defect's own symmetry.", "known_error": "On about 4×4×4 k-points the main method (PBEsol, or RPBE in Fe, Co and Ni) missed 63 measured volumes of solutes and vacancies in elemental metals by just over 25% of their mean size on average, with every clear sign right, which narrowly fails a mark that was set beforehand. It was worst in iron and for both vacancies that were checked, whose contractions came out about twice the measured ones. No compound was checked. The series' departures from straight lines depend on the k-mesh, and are unsure.", "definitions": "Strain and stress are positive in tension. The conventional cell's a lies along x and its b in the plane of x and y, and tensors are listed as xx, yy, zz, yz, xz and xy. The elastic dipole is minus the formation energy's slope in the strain, with the atoms' chemical potentials fixed. The relaxation volume is that energy's slope in the pressure, where 1 Å³ is 6.24 meV/GPa. It's the crystal's change of volume at a fixed number of sites. An atom's listed neighbours are only its nearest, and may leave out bonds that are over about a tenth longer. Under biaxial strain the crystal is a film on the named plane with a free face, and under uniaxial stress a bar along the named direction with free sides, both by linear elasticity.", "notes": ["In this host the slopes under biaxial strain or uniaxial stress may depend on the k-mesh. In three of eight repeats on a finer k-mesh in non-cubic metals, a single defect's slope under biaxial strain or uniaxial stress moved by 12 to 17%, while its volume held."], "host_crystal": {"space_group": "I4/mmm", "a_b_c_Å": {"PBEsol": [3.19, 3.19, 7.82], "r²SCAN": [3.202, 3.202, 7.818], "RPBE": [3.231, 3.231, 7.904]}, "volume_per_atom_Å3": {"PBEsol": 13.27, "r²SCAN": 13.36, "RPBE": 13.75}, "bulk_modulus_GPa": {"PBEsol": 219, "r²SCAN": 218, "RPBE": 198}, "elastic_constants_in_PBEsol_GPa": {"C11": 416, "C12": 121, "C13": 95, "C33": 523, "C44": 206, "C66": 201}}, "structure_in_PBEsol": {"point_group_within_0.04_Å": "4/mmm", "in_words": "One Zn has 10 Si at 2.66 Å, and lies on a site of Mo, which in the perfect crystal has 10 neighbours at a mean 2.60 Å.", "nearest_atoms_Å": ["Zn 0.00 0.00 0.00", "Si 0.00 0.00 2.66", "Si 1.64 -1.64 -1.30", "Si 1.64 -1.64 1.30", "Si -1.64 1.64 -1.30", "Si -1.64 1.64 1.30", "Si -1.64 -1.64 -1.30", "Si -1.64 -1.64 1.30", "Si 0.00 0.00 -2.66", "Si 1.64 1.64 -1.30", "Si 1.64 1.64 1.30"]}, "Bader_charges_and_volumes_in_PBEsol": "Zn +0.19 e and 12.0 Å³; the perfect host's Mo +0.04 e and 14.7 Å³; the perfect host's Si -0.02 e and 12.6 Å³", "elastic_dipole_eV": {"PBEsol": [6.6, 6.6, -0.5, 0.0, 0.0, 0.0], "r²SCAN": [6.7, 6.7, -0.8, 0.0, 0.0, 0.0], "RPBE": [7.1, 7.1, 0.3, 0.0, 0.0, 0.0]}, "relaxation_volume_Å3": {"PBEsol": 3.3, "r²SCAN": 3.4, "RPBE": 4.2}, "slopes_of_the_formation_energy": {"meV_per_%_of_biaxial_strain": {"(0 0 1)": {"PBEsol": -134, "r²SCAN": -137, "RPBE": -141}}, "meV_per_%_of_strain_under_uniaxial_stress": {"[1 0 0]": {"PBEsol": -50, "r²SCAN": -52, "RPBE": -53}}}, "agreement_of_the_methods": "Each of the defect's volumes and slopes has 3 methods. Of the 3 that aren't close to zero, they agree on every sign, and their range is a median 7% of the largest size.", "series_in_PBEsol": {"hydrostatic_pressure": {"volume_change_%": [-1.5, 0.0, 1.5], "pressure_GPa": [3.39, 0.0, -3.16], "defect": {"change_in_formation_energy_meV": [65, 0, -71], "mean_distance_from_Zn_to_its_10_nearest_Si_Å": [2.643, 2.66, 2.677]}}, "biaxial_strain_on_(0 0 1)": {"strain_%": [-2.0, -1.0, 0.0, 1.0, 2.0], "stress_GPa": [-10.84, -5.22, 0.0, 4.82, 9.27], "volume_change_per_unit_strain": 1.64, "defect": {"change_in_formation_energy_meV": [209, 119, 0, -149, -327], "mean_distance_from_Zn_to_its_10_nearest_Si_Å": [2.628, 2.644, 2.66, 2.676, 2.693]}}, "uniaxial_stress_along_[1 0 0]": {"strain_%": [-1.0, 0.0, 1.0], "stress_GPa": [-3.78, 0.0, 3.65], "volume_change_per_unit_strain": 0.61, "defect": {"change_in_formation_energy_meV": [38, 0, -61], "mean_distance_from_Zn_to_its_10_nearest_Si_Å": [2.654, 2.66, 2.666]}}}, "run_times": ["PBEsol relaxation, in the DFT code (108 atoms): 15 s on 32 vCPUs (AMD EPYC).", "PBEsol relaxation and search for lower states of the perfect supercell, in the DFT code (108 atoms): 67 s on 32 vCPUs (AMD EPYC).", "PBEsol relaxation and search for lower states, in the DFT code (108 atoms): 161 s on 32 vCPUs (Intel Xeon).", "PBEsol relaxations and searches for lower states under strain of the perfect supercell, in the DFT code, 3 runs (108 atoms): 133 to 243 s each on 32 vCPUs (AMD EPYC).", "PBEsol relaxations and searches for lower states under strain, in the DFT code, 3 runs (108 atoms): 330 to 465 s each on 32 vCPUs (AMD EPYC, Intel Xeon).", "r²SCAN relaxation and search for lower states of the perfect supercell, in the DFT code (108 atoms): 162 s on 32 vCPUs (AMD EPYC).", "r²SCAN relaxation and search for lower states, in the DFT code (108 atoms): 486 s on 32 vCPUs (AMD EPYC).", "RPBE relaxation and search for lower states of the perfect supercell, in the DFT code (108 atoms): 75 s on 32 vCPUs (AMD EPYC).", "RPBE relaxation and search for lower states, in the DFT code (108 atoms): 192 s on 32 vCPUs (AMD EPYC)."]}